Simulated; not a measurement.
{"formula": "LaPaTe4", "space_group": "P2_1/m", "property": "altermagnetism and spin splitting", "method": {"name": "r²SCAN+rVV10", "program": "dft", "known_error": "Its classing of a given order agreed with a second analysis for all 137 antiferromagnets in our tests, so it is as sure as the calculated order and structure."}, "notes": ["These values belong to the calculated collinear order, which may well not be the real one, and another order would have others.", "The values leave out spin–orbit coupling.", "The remaining notes are on the crystal's structure and ground state.", "Few compounds of Pa have been made, so a missing competing phase is likelier than usual.", "A partly filled 5f shell has several states in r²SCAN, and a calculation can end in one that is up to 0.1 eV per atom above the lowest, with another gap and another ranking of the magnetic orders. In our tests, r²SCAN's volumes for metals with moments on uranium, plutonium or americium ran from 6% too small to 15% too large.", "DFT can miss strong correlation in the 5f bands of protactinium, so the real states at the Fermi level may be quite different.", "r²SCAN+rVV10 can give a metal moments that are too large, or that the real one lacks, and can choose the wrong order."], "caution": "The crystal's structure or ground state is in some doubt; see the notes after the results.", "structure": {"cell": {"a": 7.347, "b": 6.229, "c": 8.886, "beta": 107.57}, "sites": [["La", "2e", 0.2384, 0.25, 0.4343], ["Pa", "2e", 0.2348, 0.25, 0.9338], ["Te", "2e", 0.9175, 0.25, 0.0966], ["Te", "2e", 0.9222, 0.25, 0.6141], ["Te", "4f", 0.4971, 0.5012, 0.7618]], "relaxed_in": "r²SCAN+rVV10", "starting_structure": "a calculated one from the Alexandria database"}, "values": {"is_altermagnet": false, "largest_spin_moment_within_a_sphere_μB": 1.03}, "ground_state": {"method": "r²SCAN+rVV10", "program": "dft", "energy_above_hull_meV_per_atom": 32, "magnetic_order": "antiferromagnetic", "kind_of_order_is_decided_in_this_method": false}, "notes_on_the_results": {"notes": ["In the calculated order, spins are parallel out to 7.35 Å, and opposed in all of the Pa–Pa pairs at 8.06 Å and in all at 8.89 Å. The real crystal's pattern can be another.", "It isn't an altermagnet, since a translation takes one spin's atoms to the other's, which makes the two spins' bands the same at every k-point. None of the orders that were searched is one.", "The remaining notes are on the crystal's structure and ground state.", "The moments on protactinium are the spins alone, without the orbital moment, which opposes the spin and is usually as large or larger. The real moments on protactinium, and their order, may be quite different, and in many such metals they vanish.", "The magnetic order is undecided, since the lowest states are too close to rank with confidence.", "Spin–orbit coupling takes the ground state's density of states at the Fermi level from 0.23 to 0.35 per eV per atom."]}}